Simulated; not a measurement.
{"formula": "LaScAl", "space_group": "P4/nmm", "property": "relaxed structure and formation energy", "method": {"name": "r²SCAN", "program": "dft", "known_error": "On layered and molecular crystals in our tests, it missed measured formation enthalpies by 0.09 eV per atom on average, and without dispersion forces made volumes 4% too large. Its competing phases and elements may have used any of our builds. Put on one zero, their energies agreed within 0.13 meV per atom in nine of ten, but about one magnetic run in fifty ended in another state."}, "notes": ["The hull is built from a list of measured and predicted phases of these elements, in the same method. Most of those were relaxed by a learned potential and then loosely by DFT, which in a few left the potential's cell as it was.", "In our tests the cohesive energies of 22 transition metals missed by 0.4 eV per atom on average, and a compound carries its elements' errors in proportion.", "The states at the Fermi level are averaged over about 0.1 eV.", "The formation energy is relative to double hcp La, hcp Sc (ferromagnetic in r²SCAN, unlike the real metal; the moments lower that metal by about 40 meV per Sc atom) and fcc Al.", "Our list of phases has no other structure of this formula, so none was compared.", "r²SCAN can give a metal moments that are too large, or that the real one lacks, and can choose the wrong order."], "caution": "Some of these results are doubtful; see the notes after them.", "structure": {"origin_choice": 2, "cell": {"a": 3.555, "c": 12.624}, "sites": [["La", "2c", 0.25, 0.25, 0.137], ["Sc", "2c", 0.25, 0.25, 0.4234], ["Al", "2c", 0.25, 0.25, 0.6971]], "relaxed_in": "r²SCAN", "before_relaxation": {"source": "a calculated one from the Alexandria database", "space_group": "P4/nmm", "origin_choice": 2, "cell": {"a": 3.567, "c": 12.388}, "sites": [["La", "2c", 0.25, 0.25, 0.1315], ["Sc", "2c", 0.25, 0.25, 0.4225], ["Al", "2c", 0.25, 0.25, 0.6997]]}}, "values": {"formation_energy_eV_per_atom": -0.269, "energy_above_hull_meV_per_atom": 82, "cohesive_energy_eV_per_atom": 4.12, "band_gap_eV": 0.0, "states_at_fermi_level_per_eV_per_atom": 0.74, "unenhanced_sommerfeld_coefficient_mJ_per_K2_per_mol_of_atoms": 1.75, "density_g_per_cm3": 4.39, "volume_Å3_per_atom": 26.6, "magnetic_order": "ferromagnetic", "kind_of_order_is_decided_in_this_method": false, "net_moment_μB_per_formula_unit": 0.9, "dimensions_of_bonding": 2, "is_polar": false, "nearest_neighbours_Å": {"Sc–Al": 2.94, "La–Al": 3.27}, "neighbours": {"La": "4 Al at 3.27 Å, 4 La at 3.56 Å and 1 Sc at 3.62 Å", "Sc": "5 Al (4 at 2.94 and 1 at 3.46 Å), 8 Sc (4 at 3.17 and 4 at 3.56 Å) and 1 La at 3.62 Å", "Al": "5 Sc (4 at 2.94 and 1 at 3.46 Å) and 4 La at 3.27 Å"}, "shortest_distances_of_other_pairs_Å": {"Al–Al": 3.56}, "lowest_mixture_of_other_formulas": [{"formula": "Sc2Al", "space_group": "P6_3/mmc", "share_of_atoms": 0.5, "formation_energy_eV_per_atom": -0.376, "structure_is_from": "the Materials Project"}, {"formula": "La3Al", "space_group": "P6_3/mmc", "share_of_atoms": 0.333, "formation_energy_eV_per_atom": -0.259, "structure_is_from": "the Materials Project"}, {"formula": "LaAl", "space_group": "Cmcm", "share_of_atoms": 0.167, "formation_energy_eV_per_atom": -0.466, "structure_is_from": "the Materials Project"}], "energy_above_that_mixture_meV_per_atom": 82}, "notes_on_the_results": {"notes": ["DFT reaches this structure both by itself and after a learned potential has taken the relaxation's first steps. No distortion of lower symmetry was looked for, except any that an order of spins or orbitals brings, so the crystal may be unstable against one.", "Another state ties with parallel spins, which are shown by convention.", "The strongest bonds, judged by their lengths, form layers, and the shortest contact between those is La–La at 4.28 Å.", "The magnetic order is undecided, since the lowest states are too close to rank with confidence."]}, "run_times": {"relaxation_and_ground_state": ["The learned potential PET-MAD, first guess at the structure, which DFT may not use (6 atoms): 11 s on 4 vCPUs (Intel Xeon).", "r²SCAN single point, 11 runs: from 9 s (6 atoms, 196 k-points, light settings) to 38 s (12 atoms, 98 k-points, spin-polarised, light settings) on 4 vCPUs (Intel Xeon), summing to 4.2 min.", "r²SCAN single point, 3 runs (spin-polarised): from 15 s (12 atoms, 128 k-points, light settings) to 27 s (24 atoms, 64 k-points, light settings) on 16 vCPUs, summing to 60 s.", "r²SCAN relaxation (6 atoms, 256 k-points, spin-polarised, 6 steps): 20 s on 16 vCPUs (Intel Xeon).", "r²SCAN relaxation (6 atoms, 128 k-points, spin-polarised, 4 steps): 26 s on 4 vCPUs (Intel Xeon).", "r²SCAN single point (6 atoms, 196 k-points, spin-polarised, light settings): 49 s on 4 vCPUs (Intel Xeon).", "r²SCAN single point with band energies (6 atoms, 576 k-points, bands at 156 k-points, spin-polarised): 9 s on 16 vCPUs (AMD EPYC).", "Together these used 46 vCPU-minutes."]}}